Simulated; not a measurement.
{"formula": "IrPtSn2", "space_group": "P-3m1", "property": "Mössbauer parameters", "of": {"nucleus": "193Ir"}, "method": {"name": "r²SCAN", "program": "dft", "known_error": "These runs use's own PAW data, which differ from the ground state's."}, "notes": ["Spin–orbit coupling is left out, which can move the gradients at and beside Ir, Pt and Sn. In our tests it moved some heavy elements' by next to nothing, and Bi's in Bi₂Se₃ by over half."], "structure": {"cell": {"a": 4.062, "c": 5.556}, "sites": [["Ir", "1a", 0, 0, 0], ["Pt", "1b", 0, 0, 0.5], ["Sn", "2d", "1/3", "2/3", 0.2408]], "relaxed_in": "r²SCAN", "starting_structure": "a calculated one from the Open Quantum Materials Database"}, "values": {"sites": {"Ir": {"isomer_shift_mm_per_s": -0.24, "quadrupole_splitting_mm_per_s": -3.78, "Vzz_1e21_V_per_m2": -24.5, "asymmetry": 0, "Vzz_axis": "along c (towards a neighbouring Pt)"}}}, "ground_state": {"method": "r²SCAN", "program": "dft", "energy_above_hull_meV_per_atom": 0, "magnetic_order": "none"}, "notes_on_the_results": {"notes": ["The parameters are for atoms at rest. Velocities are for the γ ray of 73 keV. The splitting has the sign of eQVzz, for the ground level's tabulated quadrupole moment Q of +751 mb (Stone, IAEA, INDC(NDS)-0833, 2021).", "By Löwdin's projections in the DFT code, Ir's d orbitals hold 8.25 electrons, and dxy + dx²−y² − (dxz + dyz)/2 − dz² is +0.14, with z along the axis of Vzz. These counts move charge from anions to cations, so they compare only between sites with like neighbours, and to about 0.03 electron. A positive imbalance makes Vzz more positive, but uneven p orbitals, which aren't counted, often outweigh it.", "The isomer shift is against Ir metal, from the density at the nucleus by a straight line that is fitted to the measured shifts of 7 sites. So few sites make the known error itself unsure, and five of them are complex ions, which we calculated in salts of our own choice."]}, "run_times": {"this_property": ["r²SCAN single point with electric field gradients (4 atoms, 15,360 k-points): 2.4 min on 4 vCPUs (Intel Xeon).", "r²SCAN single point with electric field gradients on a coarser k-mesh as a check (4 atoms, 6,000 k-points): 87 s on 4 vCPUs (Intel Xeon).", "r²SCAN single point (4 atoms, 3,072 k-points): 27 s on 4 vCPUs (AMD EPYC).", "Together these used 17 vCPU-minutes."]}}